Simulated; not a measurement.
{"formula": "ZnCoAl4O8", "space_group": "F-43m", "property": "magnetic ground state among collinear orders", "method": {"name": "r²SCAN+U (U = 2.3 eV on Co)", "program": "dft", "known_error": "On oxides and halides with a U in our tests, it told rightly whether a magnet has a net moment or is an antiferromagnet in 158 of 184, missed measured ordered moments by 0.3 μB on average, and gave an order to 10 of 11 that really have none. Its competing phases and elements may have used one too. Put on one zero, their energies agreed within 0.13 meV per atom in nine of ten, but about one magnetic run in fifty ended in another state."}, "notes": ["The moments are spins alone, and a site's is that within a sphere whose radius is about 0.4 of its atom's shortest bond.", "A label such as O1 counts that element's sites, in the structure's order.", "In our tests on oxides, the gap in r²SCAN with a U missed measured ones by 0.5 eV on average, and was about as often too wide as too narrow."], "caution": "Some of these results are doubtful; see the notes after them.", "values": {"magnetic_order": "antiferromagnetic", "kind_of_order_is_decided_in_this_method": true, "net_moment_μB_per_formula_unit": 0.0, "site_moments_μB": {"Co": [2.49, -2.49], "O1": [0.04, -0.04]}, "list_of_orders": [{"order": "the ground state's order (spins opposed in 2/3 of the Co–Co pairs at 5.72 Å)", "energy_meV_per_magnetic_atom": -3.1}, {"order": "spins opposed in half of the Co–Co pairs at 5.72 Å", "energy_meV_per_magnetic_atom": -2.3}, {"order": "parallel spins", "energy_meV_per_magnetic_atom": 0}, {"order": "no moments", "energy_meV_per_magnetic_atom": 4219}]}, "structure": {"cell": {"a": 8.093}, "sites": [["Zn", "4a", 0, 0, 0], ["Co", "4c", 0.25, 0.25, 0.25], ["Al", "16e", 0.6249, 0.6249, 0.6249], ["O", "16e", 0.3896, 0.3896, 0.3896], ["O", "16e", 0.8608, 0.8608, 0.8608]], "relaxed_in": "r²SCAN+U (U = 2.3 eV on Co)", "starting_structure": "a calculated one, made by putting other elements into a structure from the Materials Project or the Crystallography Open Database and relaxing it with the learned potential PET-OMat"}, "ground_state": {"method": "r²SCAN+U", "program": "dft", "energy_above_hull_meV_per_atom": 1}, "notes_on_the_results": {"notes": ["By their coarse meshes of k-points, the list's energies can be several meV off.", "Spins are opposed in 2/3 of the Co–Co pairs at 5.72 Å and in none at 8.09 Å. The spins form alternating (100) layers, 4.0 Å apart.", "This is the lowest state found from four collinear starts. The list's distances and energies, per Co, are from rougher runs with fewer k-points, on the structure relaxed from parallel spins. With the full k-points, and relaxed only where that promised a gain, this state lies 3.0 meV per Co below parallel spins. Relaxing this order promised next to no gain, so its structure is the one to which the parallel start relaxed. In the list, the state at +4219 is a metal.", "The electrons with a U may settle in several states, and this is the lowest that a search found in this cell."]}}